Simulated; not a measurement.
{"step": "SiFI2* → SiFI* + I*", "face": "TaSi₂(10-12)", "about": "Part of a network of reactions for the thermal atomic layer deposition of TaSi2 on itself. The slab was cut from the crystal at rev-vdW-DF2's lattice (a = 4.800, c = 6.586 Å), and is 7.6 Å thick, with its lowest 52% of atoms held and Si outermost. In rev-vdW-DF2 it had the lowest surface energy of 24 endings of 6 low-index faces that aren't polar, each in its smallest cell, at chemical potentials midway between those of the film's equilibria with its two neighbouring solids. In rev-vdW-DF2's tests of this slab with Cl, CO and an adatom, a finer k-mesh than the energies' moved an energy of adsorption by up to 0.009 eV (0.6%), a wider cell (where the site was the same) by 0.01 eV (0.7%), and more held layers by 0.06 eV (3.8%), where the percentages are of those energies' mean size.", "method": "Plane-wave PAW DFT in our DFT code. rev-vdW-DF2 made the structures and vibrations, from starts that learned potentials proposed, and r²SCAN+rVV10, optB88-vdW and RPBE are single points on those structures. optB88-vdW is close kin to rev-vdW-DF2, so their agreement shows little, and RPBE has no dispersion, so it binds large fragments too weakly. A star marks what is adsorbed. Each fragment is alone in its cell on a clean face, where a film that grows is crowded and rough. Energies are electronic, with no zero-point energy unless they say so. The slab is Ta27Si60, with its lowest 45 atoms held, in a cell of 1.53 nm² by 25 Å, with a dipole correction. Its k-mesh is 2×2 shifted for structures and 3×3 shifted for energies, which are extrapolated from a Gaussian smearing of 0.2 eV. Each energy had a search for lower electronic states. rev-vdW-DF2's also tested for a magnet, and the other methods have spin only where it found one. Wavenumbers are with the slab held still, so by the reduced mass the stretch of a bond to one of its atoms is too low, by up to about half where that atom is much the lighter. Reactants and products are each at their lowest found, and apart, from runs that aren't among those timed here. Atoms count as bonded within 1.22 times the sum of their covalent radii plus 0.1 Å, and hollows of different stacking aren't told apart.", "search": "The learned potential PET-MAD began 18 scans and 40 guesses with the bonds half made, and refined the lowest, which it also tried at 24 other places. Another learned potential climbed from 32 copies of the lowest tops. DFT tried 3 of the lowest paths, and a lower one may exist. Moves between sites and conformers are taken to be faster than the step. One calculator jumped between all these structures, which is the likely cause of any warning on its trajectory's energy.", "known_errors": ["Against 15 barriers of small molecules on Ru, Rh, Ir and NiAl, derived from measurements (three are those of functionals that match molecular beams, one of them RPBE), the mean absolute error was 0.41 eV (46% of the mean size) in rev-vdW-DF2, 0.50 (55%) in r²SCAN+rVV10, 0.35 (39%) in optB88-vdW and 0.16 (18%) in RPBE. On average rev-vdW-DF2 put the 7 from the gas 0.56 eV (77%) too low, the 5 splittings on the surface 0.29 eV (31%) too low and the 3 recombinations 0.28 eV (22%) too high. In rev-vdW-DF2, 29 differences between them of over 0.2 eV (0.87 on average) were 58% off, and 86% had the right sign. So rev-vdW-DF2 missed our pass mark (0.2 eV and 25%, with differences under 50% off and 85% right in sign). RPBE met it. Trends between faces are barely tested. No measured case had a halogen, a precursor or a large ligand, or was on Mo or a silicide.", "A random 162 steps were searched again on PET-MAD alone, about three times as hard and from another seed. In rev-vdW-DF2 its top was over 0.1 eV lower (about 14% of a typical barrier) in 24, and that much higher in 11. Only 10 of the lower ones were converged saddles that lead to the products, and those were at most 0.5 eV lower.", "As a test of the program alone, VASP made r²SCAN+rVV10 single points on the same structures for 1099 steps of smaller fragments without spin. Its barriers differed from our DFT code's by a mean 0.004 eV (0.6% of their mean size), and by at most 0.03."], "outcome": "The top is a saddle that was converged on DFT's forces, with a negative curvature along its mode. DFT relaxations from its two sides gave the structures before and after it. Those could stop at 0.05 eV/Å, so either may be a shelf and no true minimum.", "top_above_the_reactants_eV": {"rev-vdW-DF2": 0.12, "r²SCAN+rVV10": 0.11, "optB88-vdW": 0.11, "RPBE": 0.13, "range": "0.02 eV, 17% of their mean size (0.01 eV without RPBE)"}, "reaction_energy_eV": {"rev-vdW-DF2": -0.34, "r²SCAN+rVV10": -0.42, "optB88-vdW": -0.28, "RPBE": -0.08, "range": "0.34 eV, 121% of their mean size (0.14 eV without RPBE)", "signs": "agree"}, "rates": {"about": "By transition-state theory, at kT/h over the highest in free energy of the top and the two sides, with no tunnelling, diffusion or count of equivalent paths. Where two fragments meet, a constant is per site, and is to be multiplied by both coverages. The adsorbate's atoms vibrate harmonically on a rigid slab, with imaginary modes and those under 50 cm⁻¹ raised to that, which understates the entropy of what is loosely bound.", "°C": [200, 300, 400], "forward": {"rev-vdW-DF2_zero_point_change_to_the_top_eV": -0.01, "rev-vdW-DF2_prefactor_over_the_top_at_300_°C_per_s": "3.9e+12", "log10_rate_constant_per_s": {"rev-vdW-DF2": [11.4, 11.7, 11.8], "r²SCAN+rVV10": [11.5, 11.7, 11.9], "optB88-vdW": [11.5, 11.7, 11.8], "RPBE": [11.3, 11.5, 11.7], "range": [0.2, 0.2, 0.2], "range_without_RPBE": [0.1, 0.0, 0.1]}}, "backward": {"rev-vdW-DF2_zero_point_change_to_the_top_eV": -0.01, "rev-vdW-DF2_prefactor_over_the_top_at_300_°C_per_s": "5.2e+12", "log10_rate_constant_per_s": {"rev-vdW-DF2": [7.9, 8.8, 9.4], "r²SCAN+rVV10": [7.2, 8.1, 8.8], "optB88-vdW": [8.6, 9.3, 9.8], "RPBE": [10.5, 10.9, 11.2], "range": [3.3, 2.8, 2.4], "range_without_RPBE": [1.4, 1.2, 1.0]}}}, "in_rev-vdW-DF2": {"apart": {"SiFI2*": "Si to 1 Ta; I to 1 Si and 1 Ta", "SiFI*": "Si to 1 Si and 1 Ta; I to 1 Ta", "I*": "I to 1 Si and 2 Ta"}, "along_the_path": {"before": {"eV_against_the_top_on_the_structures_mesh": -0.11, "parting_Si2–I4_Å": 2.69, "bonded": "Si to 1 Ta; I to 1 Si and 1 Ta"}, "top": {"eV_against_the_top_on_the_structures_mesh": 0.0, "parting_Si2–I4_Å": 3.38, "bonded": "Si to 1 Ta; I to 1 Si and 1 Ta"}, "after": {"eV_against_the_top_on_the_structures_mesh": -0.06, "parting_Si2–I4_Å": 4.15, "bonded": "Si to 1 Si and 1 Ta; I to 1 Si and 1 Ta"}}, "at_the_top": {"bonds_to_the_slab_Å": {"Si2–Ta(s)": [2.5], "I4–Si(s)": [2.8], "I4–Ta(s)": [3.04]}, "own_bonds_Å": {"F1–Si2": 1.62, "Si2–I3": 2.49}, "bader_charge_e": -0.52, "bader_charges_e": {"F1": -0.86, "Si2": 1.18, "I3": -0.45, "I4": -0.39}, "work_function_eV": {"clean": 4.94, "with_it": 5.02}, "d_band_centre_of_the_bonded_atoms_when_clean_eV": 0.62, "largest_move_of_a_slab_atom_Å": 0.19, "wavenumbers_cm-1": "44i 24 25 43 50 73 91 164 178 203 388 811", "structure_Å": "F1 0.00 0.00 2.75; Si2 -1.01 -0.73 1.72; I3 -1.97 -2.49 3.19; I4 -3.27 1.77 1.76; Ta(s) -1.09 -0.59 -0.78; Ta(s) -2.50 2.32 -1.13; Si(s) -4.98 1.22 -0.39"}}, "notes_on_the_results": {"doubts": ["I* moves an atom of the slab by 1.39 Å, so it doesn't simply lie on the face as that was cut."]}, "run_times": ["a search for a fragment's poses with the learned potential PET-MAD (91 atoms): 434 s on 16 vCPUs (AMD EPYC).", "a search for a step's saddles with the learned potential PET-MAD (91 atoms): 559 s on 16 vCPUs (AMD EPYC).", "rev-vdW-DF2 search for a saddle and its ends in our DFT code, with the learned potential PET-MAD choosing the steps, 2 runs (91 atoms): 453 to 782 s each on 16 vCPUs (Intel Xeon).", "rev-vdW-DF2 relaxation of a slab in our DFT code (87 atoms): 36 s on 16 vCPUs (AMD EPYC).", "rev-vdW-DF2 single point on a slab in our DFT code, with a search for lower electronic states, 3 runs (87 to 91 atoms): 24 to 354 s each on 16 vCPUs (AMD EPYC).", "r²SCAN+rVV10 single point on a slab in our DFT code, with a search for lower electronic states, 2 runs (87 to 91 atoms): 135 to 275 s each on 16 vCPUs (AMD EPYC).", "optB88-vdW single point on a slab in our DFT code, with a search for lower electronic states, 2 runs (87 to 91 atoms): 43 to 94 s each on 16 vCPUs (AMD EPYC, Intel Xeon).", "RPBE single point on a slab in our DFT code, with a search for lower electronic states, 2 runs (87 to 91 atoms): 48 to 65 s each on 16 vCPUs (AMD EPYC).", "searches for saddles and their ends with a learned potential, and not DFT (91 atoms): 21 s on one shared H100.", "rev-vdW-DF2 force constants of an adsorbate by finite differences in our DFT code (91 atoms): 945 s on 16 vCPUs (Intel Xeon)."]}